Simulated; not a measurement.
{"formula": "NaLiCeCl6", "space_group": "P-31c", "property": "refractive index and optical absorption", "method": {"name": "r²SCAN+rVV10 by independent particles, moved to HSE06's gap, without excitons, local fields, phonons or spin–orbit coupling", "program": "dft", "known_error": "In our tests on 54 crystals with direct gaps over 1.2 eV, it missed the refractive index measured below the gap by 3% on average, while Abbe numbers were about a quarter too high, and absorption near the edge was often only half the measured."}, "notes": ["r²SCAN+rVV10 misplaces the f levels of Ce, so the transitions from or to them are unreliable.", "The onsets share the error of HSE06's gap. In our three tests on gaps that end in an empty f level, HSE06 without spin–orbit coupling lay 0 to 1.1 eV above the measured optical gap.", "The remaining notes are on the crystal's structure and ground state.", "The gap of a halide in r²SCAN+rVV10 is typically 25 to 35% too narrow, by our tests."], "caution": "Some of these results are doubtful; see the notes after them.", "structure": {"cell": {"a": 6.582, "c": 12.139}, "sites": [["Na", "2b", 0, 0, 0], ["Li", "2c", "1/3", "2/3", 0.25], ["Ce", "2d", "2/3", "1/3", 0.25], ["Cl", "12i", 0.0081, 0.3545, 0.1293]], "relaxed_in": "r²SCAN+rVV10", "starting_structure": "a calculated one from the Alexandria database"}, "values": {"refractive_index_at_long_wavelengths": 1.82, "electronic_permittivity": 3.32, "refractive_index_at_589_nm": 1.9, "refractive_index_at_589_nm_by_polarisation": {"across c": 1.91, "along c": 1.87}, "birefringence_at_long_wavelengths": 0.035, "birefringence_at_589_nm": 0.043, "abbe_number": 12, "onset_of_direct_absorption_at_1_per_μm_eV": 3.33, "onset_above_band_gap_eV": 0.15, "onset_of_direct_absorption_at_10_per_μm_eV": 3.38, "direct_absorption_at_589_nm_per_μm": 0, "efficiency_of_an_ideal_solar_cell_0.5_μm_thick_by_direct_absorption_percent": 2.3}, "ground_state": {"method": "r²SCAN+rVV10", "program": "dft", "energy_above_hull_meV_per_atom": 4, "magnetic_order": "none"}, "notes_on_the_results": {"notes": ["Every transition is moved up by 1.35 eV, which makes the least direct gap 3.18 eV, as in HSE06. That is also its band gap.", "The transition across r²SCAN+rVV10's least direct gap, at M, is forbidden or nearly so: its Kane energy 2|p|²/m is under 0.01 eV. No transition at that point up to 3.0 eV higher has a mean Kane energy of 1 eV.", "The polarisations' onsets lie close together: their spread, from where one reaches 1 per μm to where all do, is 0.01 eV.", "Up to 10 eV, the mean ε₂, smoothed by 0.1 eV, has peaks of 2.3 at 3.7 eV, 2.4 at 5.4 eV and 3.8 at 7.8 eV.", "Sunlight (AM1.5G) offers 1.1 mA/cm² above the band gap of 3.18 eV, of which a film 500 nm thick on a mirror, with no reflection at its front, absorbs 0.9. With only the radiative loss of a perfect absorber with that gap, a film's efficiency would be 2.3%.", "Spin–orbit coupling, which is left out, narrows the band gap by 0.09 eV, and may move the onsets by as much."]}, "run_times": {"this_property": ["HSE06 single point with band energies (18 atoms, 32 k-points, bands at 1 k-point): 91 s on 16 vCPUs (Intel Xeon).", "r²SCAN+rVV10 single point with independent-particle optics (18 atoms, 48 k-points, 173 bands, k·p interpolation between the k-points): 1.8 min on 4 vCPUs (Intel Xeon).", "r²SCAN+rVV10 single point with independent-particle optics (18 atoms, 48 k-points, 1 k-point for the optics, 56 empty bands): 81 s on 4 vCPUs (Intel Xeon).", "Together these used 37 vCPU-minutes."]}}